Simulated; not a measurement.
{"formula": "TiPtGe", "space_group": "F-43m", "property": "point defect", "of": {"defect": "N on Ge's site"}, "method": {"name": "HSE06 supercell at one k-point, with the atoms held where r²SCAN left them after a search in PBEsol, and corrected for its size, with a higher spin's energy counted from its closed shell's by a second code", "program": "VASP 6.6.1, with our DFT code for the band gap and the permittivities, our DFT code for the energy of a higher spin against its closed shell, and pydefect 0.10.1 for the correction", "known_error": "Twenty donors' levels were 0.13 eV from measured ones on average, but the eight deeper than 0.1 eV were 0.3 off and the worst 1.2. None of those checks against measurement had a state whose energy was counted from its closed shell's by a second code, as one is here."}, "notes": ["This method has missed carriers that trap themselves on low-spin Co in its oxides, so it may miss one on Pt here, and a level near a band edge may in truth be deeper.", "The remaining notes are on the crystal's structure and ground state.", "In an intermetallic compound, boride, carbide or silicide of a transition metal, the gap in r²SCAN can be too wide as well as too narrow.", "With spin–orbit coupling a gap in r²SCAN is usually too narrow, so it needn't be nearer the real one than the gap without."], "caution": "Some of these results are doubtful; see the notes after them.", "structure": {"cell": {"a": 5.948}, "sites": [["Ti", "4a", 0, 0, 0], ["Pt", "4c", 0.25, 0.25, 0.25], ["Ge", "4b", 0.5, 0.5, 0.5]], "relaxed_in": "r²SCAN", "starting_structure": "a calculated one from the Materials Project"}, "values": {"host_band_gap_eV": 1.63, "stable_charges": [1, 0, -1, -2, -3], "transition_levels": [{"charges": "+1/0", "above_valence_band_eV": 0.14, "below_conduction_band_eV": 1.49}, {"charges": "0/-1", "above_valence_band_eV": 0.65, "below_conduction_band_eV": 0.98}, {"charges": "-1/-2", "above_valence_band_eV": 0.78, "below_conduction_band_eV": 0.84}, {"charges": "-2/-3", "above_valence_band_eV": 1.04, "below_conduction_band_eV": 0.59}]}, "ground_state": {"method": "r²SCAN", "program": "our DFT code", "energy_above_hull_meV_per_atom": 0, "magnetic_order": "none"}, "notes_on_the_results": {"notes": ["Charges from +1 to −3 were calculated, in a supercell of 48 atoms whose images lie 10.3 Å apart. There, at one mean-value k-point, away from Γ, VASP relaxed 20 defect structures with PBEsol, and then, with r²SCAN, the best at each charge that the defect held. A relaxation stops, often at its first step in the second functional, once it is predicted to gain under 4 meV more in the first or 8 meV in the second, and that gain is counted. One that runs out of steps may have up to 50 meV left. The size correction (after Kumagai and Oba) uses a static permittivity of 22.", "VASP then ran HSE06 on five of the defect's structures and on the perfect cell, with the atoms held. Those are the states that were stable in r²SCAN or might become so, and the hybrid hasn't tested any other charge. The valence-band top is the perfect cell's highest level, moved by r²SCAN's step from its k-point to the true top, and the gap of 1.6 eV is HSE06's by our DFT code. These values leave out spin–orbit coupling, which narrows the ground state's gap by 0.13 eV.", "As the Fermi level rises through the gap, the defect's charge goes from +1 to 0, then −1, then −2, then −3. (+1/0) lies 0.14 eV above the valence-band top and 1.49 eV below the conduction-band bottom. (0/−1) lies 0.65 eV above the valence-band top and 0.98 eV below the conduction-band bottom. (−1/−2) lies 0.78 eV above the valence-band top and 0.84 eV below the conduction-band bottom. (−2/−3) lies 1.04 eV above the valence-band top and 0.59 eV below the conduction-band bottom.", "Counting from the valence-band top, the study from r²SCAN's energies, in the same gap, has (+1/0) at 0.32 eV; (0/−1) at 0.63 eV; (−1/−2) at 0.75 eV; (−2/−3) at 0.95 eV.", "At a charge of +1, it has 4 Pt at 2.51 to 2.55 Å and 6 Ti at 2.94 to 2.98 Å, where Ge had 4 Pt at 2.58 Å and 6 Ti at 2.97 Å. At a charge of 0, with one unpaired electron and 68% of the atoms' spin on four Ti, it has 3 Ti at 1.97 to 3.00 Å and 1 Pt at 2.13 Å, where Ge had 4 Pt at 2.58 Å and 6 Ti at 2.97 Å (of which 3 Ti are now 3.67 to 4.16 Å away and 3 Pt are now 2.84 to 3.98 Å away), and lies 1.5 Å off the site. At a charge of −1, with two unpaired electrons and 53% of the atoms' spin on four Ti, it has 3 Ti at 1.94 to 2.90 Å and 1 Pt at 2.15 Å, where Ge had 4 Pt at 2.58 Å and 6 Ti at 2.97 Å (of which 3 Ti are now 3.66 to 4.14 Å away and 3 Pt are now 2.85 to 3.97 Å away), and lies 1.5 Å off the site. At a charge of −2, with one unpaired electron, it has 3 Ti at 1.94 to 2.90 Å and 1 Pt at 2.13 Å, where Ge had 4 Pt at 2.58 Å and 6 Ti at 2.97 Å (of which 3 Ti are now 3.74 to 4.20 Å away and 3 Pt are now 2.94 to 4.06 Å away), and lies 1.6 Å off the site. At a charge of −3, it has 3 Ti at 1.93 to 2.77 Å and 1 Pt at 2.14 Å, where Ge had 4 Pt at 2.58 Å and 6 Ti at 2.97 Å (of which 3 Ti are now 3.75 to 4.21 Å away and 3 Pt are now 2.97 to 4.08 Å away), and lies 1.6 Å off the site.", "Where a closed shell's last filled and first empty orbitals lay close in energy and were at least partly localised, our DFT code relaxed it in r²SCAN both without spin and as a triplet. For the charge of −1, where they lay 0.25 eV apart, the triplet was then relaxed in VASP too, and there it lies 0.01 eV higher than the closed shell. So the spin at −1 is unsure in r²SCAN. Our DFT code then ran HSE06 on both spins, each held at its own structure in r²SCAN. The higher spin's energy is VASP's for the closed shell plus our DFT code's difference, and its atoms' spins are our DFT code's, by Hirshfeld's partition. In HSE06 the triplet at −1 is 0.02 eV lower than the closed shell, and takes its place. That is too near for HSE06 to settle the spin. At the closed shell's structure instead, the triplet lies 0.10 eV higher than the closed shell. No state with opposed spins and no net moment was sought.", "Each charge's spin was chosen in PBEsol, unless a triplet was run as above, and at a k-point that splits degenerate levels, so a higher one may be the true one. Only the nearest neighbours are listed, so longer bonds may be left out.", "The charge −1 is stable by only 0.07 eV, which is within this method's error, so it may not be stable at all."]}, "run_times": {"this_property": ["Our DFT code, r²SCAN single point (3 atoms, 6×6×6 k-mesh): 4 s on 4 vCPUs (AMD EPYC).", "Our DFT code, HSE06 single point with band energies (3 atoms, 7×7×7 k-mesh, bands at 3 k-points): 24 s on 16 vCPUs (AMD EPYC).", "Our DFT code, r²SCAN single point with band energies (3 atoms, 7×7×7 k-mesh, bands at 4 k-points): 6 s on 4 vCPUs (AMD EPYC).", "Our DFT code, r²SCAN DFPT Γ-point phonons, permittivity and Born charges with their ground state (3 atoms, 7×7×7 k-mesh, further k-points of its own for the field's response): 13 s on 4 vCPUs (AMD EPYC).", "pydefect, finite-size charge corrections, 29 runs: 2 to 3 s each on 4 vCPUs, summing to 64 s.", "Our DFT code, r²SCAN relaxation of a supercell's atoms, to compare its spins, 2 runs (48 atoms, 1 k-point): 1.8 min (1 step) and 3.1 min (spin-polarised, 3 steps) on 4 vCPUs (Intel Xeon).", "Our DFT code, HSE06 single point of a supercell, to compare its spins, 3 runs (48 atoms, 1 k-point): from 4.6 min to 13 min (both of those: spin-polarised) on 4 vCPUs (Intel Xeon), summing to 23 min.", "Its runs, timed or not, include those on the perfect crystal, and the semilocal search for the defect's structures."]}}